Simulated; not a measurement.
{"formula": "Ti2VO5(OH)", "space_group": "P2_1/c", "property": "orbital make-up of the electronic states", "method": {"name": "r²SCAN+U (U = 1.4 eV on Ti and 1 eV on V), with Löwdin's projections of the states", "program": "our DFT code", "known_error": "In our tests on eleven compounds of Cr to Ni, VASP's U, which acts on other orbitals than our DFT code's, gave the d states 1 to 9 points more of the valence edge, in one made the lowest empty state another band's, and moved the d states' centre up by up to 0.4 eV and the anion's p down by up to 0.6 in the five where those were compared, while another choice of orbitals often changes a share by 10 to 60% of itself."}, "notes": ["Our DFT code projects the states on free atoms' orbitals, made orthogonal by Löwdin's method, and our own script averages over energy, so counts and shares are approximate.", "A shell's centre is the mean energy of the middle 80% of its filled states, over all its element's atoms, and its marks are the means around their 10% and 90% points. Its count includes its share of the bonds, so a formally empty shell has one too.", "What a shell has below the lowest energy that is counted, as in the 2s bands of N, O and F, is left out, so its count can be short.", "Energies are from the valence-band top, and states are counted down to −12 eV. A shell may have gaps between its marks, so its centre is a mean and needn't be a level. Weight in a distant band can pull a mark far out, and the centre too.", "The U lowers the filled states of the shell that it acts on and raises the empty ones, so these figures depend on its size.", "The shares of the highest filled and the lowest empty state are means over any states that are degenerate with them. Those within 0.3 eV can differ, since a flatter band nearby can outweigh that state.", "The rest of the states lies in shells that aren't named, such as most elements' outer s, or in no orbital, as between the atoms. Most metals' empty p shells aren't projected on, so their neighbours' counts and shares take in part of that weight.", "The remaining notes are on the crystal's structure and ground state.", "In our tests on oxides, the gap in r²SCAN with a U missed measured ones by 0.5 eV on average, and was about as often too wide as too narrow.", "r²SCAN+U can choose the wrong magnetic order, or give one to a crystal that really has none."], "caution": "The crystal's structure or ground state is in some doubt; see the notes after the results.", "structure": {"cell": {"a": 8.542, "b": 4.557, "c": 10.029, "beta": 92.74}, "sites": [["Ti", "4e", 0.0934, 0.0014, 0.3768], ["Ti", "4e", 0.2265, 0.0219, 0.1177], ["V", "4e", 0.4094, 0.5109, 0.3502], ["O", "4e", 0.074, 0.2213, 0.2043], ["O", "4e", 0.0886, 0.7126, 0.0408], ["O", "4e", 0.2421, 0.215, 0.9482], ["O", "4e", 0.2449, 0.7033, 0.7838], ["O", "4e", 0.4106, 0.2564, 0.1956], ["O", "4e", 0.4146, 0.7156, 0.5426], ["H", "4e", 0.4046, 0.5748, 0.0598]], "relaxed_in": "r²SCAN+U (U = 1.4 eV on Ti and 1 eV on V)", "starting_structure": "a calculated one from the Materials Project"}, "values": {"filled_shells": {"Ti 3d": {"electrons_per_atom": 1.9, "centre_eV": -4.9, "lower_mark_eV": -6.2, "upper_mark_eV": -2.8}, "V 3d": {"electrons_per_atom": 3.1, "centre_eV": -2.2, "lower_mark_eV": -5.7, "upper_mark_eV": -0.1}, "O 2p": {"electrons_per_atom": 4.9, "centre_eV": -4.24, "lower_mark_eV": -6.4, "upper_mark_eV": -2.4}, "H 1s": {"electrons_per_atom": 0.3, "centre_eV": -8.06, "lower_mark_eV": -8.8, "upper_mark_eV": -5.3}}, "shares_within_0.3_eV_of_the_valence_band_top_percent": {"V 3d": 76, "O 2p": 18, "Ti 3d": 5, "the rest": 2}, "shares_within_0.3_eV_of_the_conduction_band_bottom_percent": {"V 3d": 71, "Ti 3d": 22, "O 2p": 5, "the rest": 1}, "shares_of_the_highest_filled_state_percent": {"V 3d": 69, "O 2p": 25, "Ti 3d": 4, "the rest": 1}, "shares_of_the_lowest_empty_state_percent": {"V 3d": 86, "Ti 3d": 7, "O 2p": 5, "the rest": 2}, "other_spins_edge_below_the_valence_band_top_eV": 1.63, "other_spins_edge_above_the_conduction_band_bottom_eV": 0.29, "top_and_bottom_have_opposite_spins": false}, "ground_state": {"method": "r²SCAN+U", "program": "our DFT code", "energy_above_hull_meV_per_atom": 12, "magnetic_order": "ferromagnetic", "kind_of_order_is_decided_in_this_method": false}, "notes_on_the_results": {"notes": ["The remaining notes are on the crystal's structure and ground state.", "The magnetic order is undecided, since the lowest states are too close to rank with confidence.", "The electrons with a U may settle in several states, and this is the lowest that a search found in this cell."]}, "run_times": {"this_property": ["Our DFT code, r²SCAN+U single point with density of states (40 atoms, 54 k-points, 504-point k-mesh for the density of states, spin-polarised): 11 min on 16 vCPUs (AMD EPYC)."]}}